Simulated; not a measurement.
{"formula": "SrRhAl4Si2", "space_group": "P4/mmm", "property": "orbital make-up of the electronic states", "method": {"name": "r²SCAN, with Löwdin's projections of the states", "program": "our DFT code", "known_error": "In our tests on 61 crystals, our DFT code and VASP agreed within 0.05 eV on a centre and 1 point on a share nine times in ten, but another choice of orbitals often changes a share by 10 to 60% of itself, and typically moves a centre by 0.1 eV, or by 0.3 for an early metal's d and 0.7 for a metal's p."}, "notes": ["Our DFT code projects the states on free atoms' orbitals, made orthogonal by Löwdin's method, and our own script averages over energy, so counts and shares are approximate.", "A shell's centre is the mean energy of the middle 80% of its filled states, over all its element's atoms, and its marks are the means around their 10% and 90% points. Its count includes its share of the bonds, so a formally empty shell has one too.", "Energies are from the Fermi level, and states are counted down to −12 eV, or −17 for Al 3p and Si 3p. A shell may have gaps between its marks, so its centre is a mean and needn't be a level. Weight in a distant band can pull a mark far out, and the centre too.", "Densities of states are of both spins, and are converged to about 5%, except beside narrow peaks and in dips. Those at the Fermi level are averaged over about 0.1 eV, so beside a steep edge they take in its tail.", "The rest of the states lies in shells that aren't named, such as most elements' outer s, or in no orbital, as between the atoms. Most metals' empty p shells aren't projected on, so their neighbours' counts and shares take in part of that weight.", "The empty d shell of Sr is projected on for the shares, and not for the counts.", "The d shell of Sr is wide enough to take in part of the neighbours' states, so its weight at the Fermi level can be too high."], "structure": {"cell": {"a": 4.199, "c": 8.328}, "sites": [["Sr", "1a", 0, 0, 0], ["Rh", "1b", 0, 0, 0.5], ["Al", "4i", 0, 0.5, 0.334], ["Si", "2h", 0.5, 0.5, 0.1442]], "relaxed_in": "r²SCAN", "starting_structure": "a calculated one, made by putting other elements into a structure from the Materials Project or the Crystallography Open Database and relaxing it with the learned potential PET-OMat"}, "values": {"filled_shells": {"Rh 4d": {"electrons_per_atom": 8.6, "centre_eV": -3.38, "lower_mark_eV": -5.1, "upper_mark_eV": -1.9}, "Al 3p": {"electrons_per_atom": 2.1, "centre_eV": -4.04, "lower_mark_eV": -8.7, "upper_mark_eV": -1.0}, "Si 3p": {"electrons_per_atom": 3.3, "centre_eV": -3.58, "lower_mark_eV": -7.1, "upper_mark_eV": -1.2}}, "states_at_the_fermi_level_per_eV_per_atom": 0.2, "mean_states_per_eV_per_atom_in_ranges_from_the_fermi_level": {"−1.5 to 0 eV": 0.27, "−0.3 to 0 eV": 0.2, "0 to 0.3 eV": 0.21, "0 to 1.5 eV": 0.33}, "shares_at_the_fermi_level_percent": {"Al 3p": 47, "Si 3p": 19, "Sr 4d": 9, "Rh 4d": 7, "the rest": 17}, "states_at_the_fermi_level_per_eV_per_atom_of_its_element": {"Sr 4d": 0.15, "Rh 4d": 0.11, "Al 3p": 0.19, "Si 3p": 0.15}}, "ground_state": {"method": "r²SCAN", "program": "our DFT code", "energy_above_hull_meV_per_atom": 0, "magnetic_order": "none"}, "notes_on_the_results": {"notes": ["Within 1.5 eV of the Fermi level the density of states, per eV and atom and averaged over about 0.1 eV, is highest (0.46) at +1.00 eV. Within 1.5 eV of the Fermi level it is lowest (0.19) at +0.05 eV."]}, "run_times": {"this_property": ["Our DFT code, r²SCAN single point with density of states, 2 runs (8 atoms, 405 k-points, 2,048-point k-mesh for the density of states): 9 s each on 16 vCPUs (AMD EPYC).", "Of these, the runs added for the analysis of the shells (methods run: r²SCAN) used 2.4 vCPU-minutes.", "Of these, the runs added for the analysis of the Fermi level (methods run: r²SCAN) used 2.4 vCPU-minutes.", "A calculation may also rest on runs that weren't added for it."]}}